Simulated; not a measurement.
{"material": "amorphous Ge₀.₉Mg₀.₁O₁.₉ on Ga₂AsP", "family": "amorphous insulators on silicon, germanium and other cubic channels", "design": {"channel": "Ga2AsP", "host": "Ge", "guest": "Mg", "share": 0.1, "nitrogen": 0}, "what": "one periodic stack of amorphous Ge₀.₉Mg₀.₁O₁.₉ and Ga₂AsP(001), with two interfaces", "formula": "Ga48Mg5As20Ge43O103P20", "method": "A stack is periodic, with two abrupt interfaces on Ga₂AsP(001), and has no native oxide, interlayer, hydrogen or fixed charge. Both of the channel's faces end in Ga. The insulator has just enough extra anions to take the electrons of the faces' cut bonds. The channel is an unstrained, ordered cell of eight atoms, and not a random alloy. The insulator was melted and quenched between the faces by the learned potential PET-MAD, with every mass set to 25 u, under restraints that keep the channel whole, its back bonds free of anions, the anions apart and the film unpolarised. Then r²SCAN relaxed it for up to about eight steps at one k-point, with the channel's inner planes held, and lined up the two sides by the potentials at their atoms. The insulator's edges are medians over 6 cells of the glass alone, which PET-MAD quenched and r²SCAN relaxed. They are from PBE0 with 1/ε∞ of exact exchange, in one snapshot of PET-MAD's zero-point and 300 K vibrations. The channel's edges are HSE06's at r²SCAN's lattice, with the valence edge raised as spin–orbit coupling raises r²SCAN's. The code is our DFT code, but for the channel's lattice and spin–orbit shift and the glass's ε∞, which are VASP's.", "check_against_measurements": {"summary": "This method failed its check, against internal photoemission from one group on 12 channels and photoemission from seven groups on silicon. Between channels, a change in the insulator's conduction edge over the channel's valence edge was 0.68 eV off (root mean square), where 0.5 was allowed and predicting no change gives 0.70. A change of insulator was 0.69 eV off for electrons, against 0.64, and 0.87 for holes, against 0.92. Without silica, both were about twice as far off as predicting no change. Against internal photoemission, the conduction edges of insulators other than silica lay 0.5 eV too low on silicon, on average, and 0.5 eV too high on germanium. Barriers for holes were 0.7 eV too high on average, and Al₂O₃'s and HfO₂'s on silicon 0.9 to 2.3 eV too high. Nine of the alloy channels weren't compared, SiGe among them. The channel's gap, which the barrier for electrons subtracts, is unchecked, as are the density, the permittivity and the bonds.", "properties": {}}, "caveats": ["The potential feels no long-range field, and it sets where the ions near the interface end up, and so the interface's dipole. Melting eight pairs again in r²SCAN moved their mean barriers by up to 0.7 eV, and the standard errors leave that out.", "A stack has a gap if r²SCAN gives it over 0.3 eV at its one k-point. The others are averaged in, and the mean is unsound if they are the majority.", "By our own rule, a cell is partly crystallised if its cations' strongest Bragg peak is over half a perfect crystal's. Glassy ones have 0.15 to 0.4 of it, and some lie between.", "The hybrid's gaps of these glasses can miss those of real films by about 2 eV either way. Silica's is 9.9 eV against a measured 8.9 (Afanas'ev and Stesmans, 2000)."], "this_stack": {"electron_barrier_ev": 0.325, "hole_barrier_ev": 4.142, "r2scan_gap_at_one_k_point_ev": 1.583}, "mean_of_all_stacks": {"electron_barrier_ev": -0.108, "hole_barrier_ev": 4.573, "percent_with_a_gap": 100.0}, "partly_crystallised": false, "strongest_bragg_peak_of_the_cations": 0.266, "mean_atom_of_the_channel_faces": {"bonds_to_insulator_anions": 2.0, "bonds_to_insulator_cations": 0.062, "bonds_along_the_face": 0.0, "share_with_under_four_bonds": 0.125}, "largest_force_left_ev_angstrom": 0.091, "quench_ps": 15.0, "structure_from_learned_potential": {"lattice_angstrom": [[11.115, 0.0, 0.0], [0.0, 11.115, 0.0], [0.0, 0.0, 32.296]], "sites_fractional": [["Ga", 0.0236, 0.0141, 0.4275], ["Ga", 0.2464, 0.2524, 0.4333], ["Ga", 0.0022, 0.4982, 0.4275], ["Ga", 0.2791, 0.7794, 0.4281], ["Ga", 0.4913, 0.9979, 0.4306], ["Ga", 0.7605, 0.2914, 0.4362], ["Ga", 0.4791, 0.4885, 0.4468], ["Ga", 0.7186, 0.7445, 0.4279], ["P", 0.1271, 0.3753, 0.3873], ["As", 0.3715, 0.1285, 0.3877], ["P", 0.1308, 0.8775, 0.3861], ["As", 0.3818, 0.621, 0.3907], ["P", 0.6161, 0.3841, 0.393], ["As", 0.8723, 0.1363, 0.3922], ["P", 0.6154, 0.8787, 0.3859], ["As", 0.8709, 0.6315, 0.3883], ["Ga", 0.0028, 0.2516, 0.3451], ["Ga", 0.2485, 0.0033, 0.3436], ["Ga", 0.0054, 0.7511, 0.3448], ["Ga", 0.2479, 0.5045, 0.3456], ["Ga", 0.5073, 0.2515, 0.3468], ["Ga", 0.7467, 0.0049, 0.3463], ["Ga", 0.5013, 0.7459, 0.3441], ["Ga", 0.7431, 0.5001, 0.3463], ["P", 0.125, 0.125, 0.3011], ["As", 0.375, 0.375, 0.3011], ["P", 0.125, 0.625, 0.3011], ["As", 0.375, 0.875, 0.3011], ["P", 0.625, 0.125, 0.3011], ["As", 0.875, 0.375, 0.3011], ["P", 0.625, 0.625, 0.3011], ["As", 0.875, 0.875, 0.3011], ["Ga", 0.0044, 0.0, 0.2581], ["Ga", 0.2456, 0.25, 0.2581], ["Ga", 0.0044, 0.5, 0.2581], ["Ga", 0.2456, 0.75, 0.2581], ["Ga", 0.5044, 0.0, 0.2581], ["Ga", 0.7456, 0.25, 0.2581], ["Ga", 0.5044, 0.5, 0.2581], ["Ga", 0.7456, 0.75, 0.2581], ["P", 0.125, 0.375, 0.2151], ["As", 0.375, 0.125, 0.2151], ["P", 0.125, 0.875, 0.2151], ["As", 0.375, 0.625, 0.2151], ["P", 0.625, 0.375, 0.2151], ["As", 0.875, 0.125, 0.2151], ["P", 0.625, 0.875, 0.2151], ["As", 0.875, 0.625, 0.2151], ["Ga", 0.0044, 0.25, 0.1721], ["Ga", 0.2456, 0.0, 0.1721], ["Ga", 0.0044, 0.75, 0.1721], ["Ga", 0.2456, 0.5, 0.1721], ["Ga", 0.5044, 0.25, 0.1721], ["Ga", 0.7456, 0.0, 0.1721], ["Ga", 0.5044, 0.75, 0.1721], ["Ga", 0.7456, 0.5, 0.1721], ["P", 0.125, 0.125, 0.1291], ["As", 0.375, 0.375, 0.1291], ["P", 0.125, 0.625, 0.1291], ["As", 0.375, 0.875, 0.1291], ["P", 0.625, 0.125, 0.1291], ["As", 0.875, 0.375, 0.1291], ["P", 0.625, 0.625, 0.1291], ["As", 0.875, 0.875, 0.1291], ["Ga", 0.0055, 0.0002, 0.0843], ["Ga", 0.2482, 0.246, 0.0871], ["Ga", 0.0033, 0.4985, 0.0856], ["Ga", 0.2516, 0.7475, 0.0875], ["Ga", 0.5099, 0.9975, 0.0859], ["Ga", 0.7477, 0.2475, 0.0852], ["Ga", 0.512, 0.4956, 0.0868], ["Ga", 0.7539, 0.7451, 0.0854], ["P", 0.1202, 0.3644, 0.0456], ["As", 0.3813, 0.1237, 0.0446], ["P", 0.142, 0.8796, 0.0447], ["As", 0.383, 0.6212, 0.0475], ["P", 0.6393, 0.3801, 0.0414], ["As", 0.8785, 0.133, 0.0391], ["P", 0.6316, 0.87, 0.0421], ["As", 0.8861, 0.6266, 0.0396], ["Ga", 0.029, 0.2387, 0.994], ["Ga", 0.2393, 0.0217, 0.9988], ["Ga", 0.0596, 0.7252, 0.0061], ["Ga", 0.2514, 0.4875, 0.0106], ["Ga", 0.4908, 0.2737, 0.007], ["Ga", 0.777, 0.9734, 0.0035], ["Ga", 0.521, 0.726, 0.0025], ["Ga", 0.7398, 0.5238, 0.9947], ["O", 0.9987, 0.129, 0.7241], ["O", 0.3555, 0.8497, 0.6608], ["O", 0.5608, 0.2927, 0.7919], ["O", 0.3812, 0.3419, 0.4566], ["Ge", 0.9319, 0.8731, 0.7817], ["Ge", 0.3573, 0.3436, 0.9324], ["Ge", 0.1607, 0.1369, 0.5099], ["O", 0.2902, 0.5407, 0.6826], ["O", 0.9265, 0.2689, 0.6235], ["O", 0.0164, 0.5428, 0.9032], ["O", 0.0525, 0.5425, 0.6423], ["Ge", 0.7367, 0.7064, 0.8302], ["O", 0.0453, 0.5672, 0.7172], ["Ge", 0.7182, 0.5539, 0.7504], ["O", 0.5592, 0.8144, 0.6132], ["O", 0.2231, 0.7624, 0.4826], ["O", 0.1383, 0.3569, 0.8593], ["O", 0.2628, 0.6072, 0.8777], ["O", 0.1427, 0.1048, 0.4529], ["O", 0.4549, 0.4414, 0.9068], ["O", 0.5278, 0.1386, 0.8627], ["O", 0.3134, 0.2457, 0.8065], ["Ge", 0.0062, 0.2851, 0.7243], ["O", 0.9153, 0.8827, 0.5517], ["Mg", 0.9799, 0.2367, 0.5686], ["O", 0.0539, 0.5827, 0.4712], ["O", 0.7245, 0.2221, 0.9111], ["Ge", 0.928, 0.6052, 0.6782], ["O", 0.3131, 0.2246, 0.8998], ["O", 0.6211, 0.4078, 0.5808], ["O", 0.9062, 0.9961, 0.657], ["O", 0.4373, 0.3036, 0.6409], ["O", 0.9256, 0.7513, 0.6597], ["O", 0.622, 0.6217, 0.9805], ["O", 0.1019, 0.8689, 0.6094], ["Ge", 0.2737, 0.2688, 0.5917], ["O", 0.0921, 0.6792, 0.5494], ["O", 0.3088, 0.0679, 0.5112], ["O", 0.6506, 0.8316, 0.846], ["O", 0.1315, 0.3353, 0.6975], ["O", 0.2281, 0.6208, 0.7766], ["O", 0.1976, 0.3937, 0.6144], ["Ge", 0.9247, 0.4185, 0.8055], ["Ge", 0.5835, 0.3402, 0.5329], ["Ge", 0.6018, 0.1546, 0.8152], ["O", 0.1978, 0.4892, 0.537], ["O", 0.8663, 0.9514, 0.9579], ["Ge", 0.4154, 0.3549, 0.788], ["O", 0.3265, 0.0726, 0.7021], ["Ge", 0.4103, 0.1537, 0.6623], ["Ge", 0.0131, 0.878, 0.653], ["O", 0.4226, 0.9009, 0.8808], ["O", 0.3801, 0.4738, 0.8238], ["Ge", 0.5939, 0.0521, 0.7253], ["O", 0.1426, 0.9316, 0.527], ["O", 0.5802, 0.0118, 0.9388], ["O", 0.598, 0.0857, 0.4619], ["Ge", 0.0737, 0.6383, 0.7633], ["Ge", 0.409, 0.551, 0.8724], ["Ge", 0.8478, 0.4302, 0.5093], ["O", 0.2999, 0.8627, 0.7465], ["Ge", 0.8544, 0.58, 0.9072], ["Ge", 0.6216, 0.07, 0.5147], ["O", 0.3209, 0.0069, 0.9507], ["O", 0.523, 0.6546, 0.8758], ["O", 0.0176, 0.8966, 0.8825], ["O", 0.9429, 0.1322, 0.8836], ["Ge", 0.9419, 0.8496, 0.9271], ["O", 0.734, 0.7875, 0.4825], ["O", 0.1225, 0.1167, 0.9805], ["Ge", 0.8252, 0.2247, 0.8694], ["Ge", 0.5013, 0.904, 0.6522], ["O", 0.9287, 0.9352, 0.4647], ["O", 0.7409, 0.1202, 0.7176], ["O", 0.0156, 0.3179, 0.7778], ["O", 0.5181, 0.4531, 0.5043], ["O", 0.7808, 0.5783, 0.859], ["Ge", 0.6659, 0.6582, 0.5027], ["O", 0.656, 0.649, 0.7882], ["O", 0.8953, 0.3637, 0.8567], ["O", 0.5666, 0.6815, 0.5433], ["O", 0.996, 0.123, 0.5204], ["O", 0.3717, 0.3303, 0.5529], ["O", 0.1712, 0.0856, 0.8494], ["O", 0.3817, 0.3991, 0.7384], ["Mg", 0.0734, 0.5081, 0.5795], ["Ge", 0.3078, 0.3993, 0.5062], ["Ge", 0.2358, 0.226, 0.853], ["O", 0.6081, 0.6155, 0.4529], ["Mg", 0.6705, 0.298, 0.7175], ["O", 0.9496, 0.4011, 0.5479], ["O", 0.2124, 0.4276, 0.9354], ["Ge", 0.8374, 0.3628, 0.6499], ["O", 0.826, 0.633, 0.7233], ["O", 0.557, 0.1885, 0.5423], ["O", 0.8511, 0.9128, 0.738], ["O", 0.8045, 0.4823, 0.9443], ["Ge", 0.4396, 0.5159, 0.704], ["O", 0.0247, 0.5475, 0.8074], ["O", 0.5198, 0.5258, 0.656], ["O", 0.5757, 0.912, 0.7019], ["O", 0.7264, 0.322, 0.5018], ["O", 0.6837, 0.3188, 0.6559], ["Ge", 0.5113, 0.8179, 0.5614], ["O", 0.2858, 0.1502, 0.6267], ["O", 0.8241, 0.5191, 0.648], ["O", 0.4397, 0.7893, 0.9593], ["O", 0.97, 0.0081, 0.8054], ["O", 0.115, 0.9052, 0.6933], ["Ge", 0.5629, 0.3942, 0.6304], ["O", 0.0627, 0.7776, 0.951], ["Ge", 0.4982, 0.7956, 0.8516], ["O", 0.1541, 0.2054, 0.5626], ["O", 0.3822, 0.8927, 0.4583], ["O", 0.8667, 0.3409, 0.7053], ["O", 0.9887, 0.3075, 0.9431], ["Ge", 0.9013, 0.9933, 0.5129], ["O", 0.1643, 0.6084, 0.9865], ["Ge", 0.0628, 0.8313, 0.5586], ["O", 0.6082, 0.4638, 0.7279], ["O", 0.8891, 0.3973, 0.4566], ["O", 0.1906, 0.2897, 0.4891], ["Ge", 0.0746, 0.3923, 0.9106], ["O", 0.4045, 0.7552, 0.8118], ["O", 0.4535, 0.6525, 0.7317], ["Ge", 0.583, 0.1522, 0.9137], ["O", 0.3168, 0.5459, 0.4793], ["O", 0.7735, 0.0735, 0.527], ["Ge", 0.2694, 0.927, 0.6978], ["Ge", 0.2957, 0.9063, 0.5085], ["O", 0.5226, 0.1846, 0.7079], ["O", 0.5106, 0.0536, 0.6366], ["O", 0.7899, 0.4381, 0.7807], ["Ge", 0.4413, 0.9251, 0.9342], ["O", 0.8722, 0.7729, 0.8171], ["O", 0.7561, 0.1709, 0.8242], ["Mg", 0.1969, 0.5193, 0.829], ["Mg", 0.162, 0.6383, 0.9269], ["Ge", 0.3495, 0.7242, 0.763], ["O", 0.3563, 0.8276, 0.5516], ["O", 0.578, 0.0376, 0.7799], ["Ge", 0.0261, 0.0299, 0.8548], ["O", 0.8391, 0.7339, 0.9177], ["O", 0.5615, 0.9378, 0.5325], ["O", 0.3654, 0.375, 0.9871], ["O", 0.0604, 0.7914, 0.7684], ["Ge", 0.1778, 0.6154, 0.5022], ["Ge", 0.8778, 0.0416, 0.7077], ["O", 0.7817, 0.5661, 0.5216], ["O", 0.4987, 0.2436, 0.9481], ["Ge", 0.1712, 0.4562, 0.6645]]}, "structure_after_r2scan": {"lattice_angstrom": [[11.115, 0.0, 0.0], [0.0, 11.115, 0.0], [0.0, 0.0, 32.296]], "sites_fractional": [["Ga", 0.024, 0.0097, 0.4245], ["Ga", 0.2414, 0.254, 0.4293], ["Ga", 0.9897, 0.4901, 0.4291], ["Ga", 0.2736, 0.7691, 0.4283], ["Ga", 0.4781, 0.989, 0.4298], ["Ga", 0.7661, 0.2837, 0.4279], ["Ga", 0.4883, 0.476, 0.4408], ["Ga", 0.7161, 0.7402, 0.4255], ["P", 0.1192, 0.3768, 0.3867], ["As", 0.3673, 0.1245, 0.3863], ["P", 0.1306, 0.8709, 0.3848], ["As", 0.3814, 0.6169, 0.3909], ["P", 0.6171, 0.3766, 0.3894], ["As", 0.8726, 0.1292, 0.3886], ["P", 0.6104, 0.8762, 0.3853], ["As", 0.8681, 0.6272, 0.3878], ["Ga", 0.003, 0.2512, 0.3438], ["Ga", 0.2458, 0.9997, 0.3428], ["Ga", 0.0029, 0.7475, 0.3443], ["Ga", 0.2453, 0.5033, 0.3458], ["Ga", 0.5034, 0.2456, 0.3453], ["Ga", 0.7418, 0.0003, 0.3452], ["Ga", 0.4986, 0.7429, 0.3438], ["Ga", 0.7426, 0.4996, 0.3448], ["P", 0.125, 0.125, 0.3011], ["As", 0.375, 0.375, 0.3011], ["P", 0.125, 0.625, 0.3011], ["As", 0.375, 0.875, 0.3011], ["P", 0.625, 0.125, 0.3011], ["As", 0.875, 0.375, 0.3011], ["P", 0.625, 0.625, 0.3011], ["As", 0.875, 0.875, 0.3011], ["Ga", 0.0044, 0.0, 0.2581], ["Ga", 0.2456, 0.25, 0.2581], ["Ga", 0.0044, 0.5, 0.2581], ["Ga", 0.2456, 0.75, 0.2581], ["Ga", 0.5044, 0.0, 0.2581], ["Ga", 0.7456, 0.25, 0.2581], ["Ga", 0.5044, 0.5, 0.2581], ["Ga", 0.7456, 0.75, 0.2581], ["P", 0.125, 0.375, 0.2151], ["As", 0.375, 0.125, 0.2151], ["P", 0.125, 0.875, 0.2151], ["As", 0.375, 0.625, 0.2151], ["P", 0.625, 0.375, 0.2151], ["As", 0.875, 0.125, 0.2151], ["P", 0.625, 0.875, 0.2151], ["As", 0.875, 0.625, 0.2151], ["Ga", 0.0044, 0.25, 0.1721], ["Ga", 0.2456, 0.0, 0.1721], ["Ga", 0.0044, 0.75, 0.1721], ["Ga", 0.2456, 0.5, 0.1721], ["Ga", 0.5044, 0.25, 0.1721], ["Ga", 0.7456, 0.0, 0.1721], ["Ga", 0.5044, 0.75, 0.1721], ["Ga", 0.7456, 0.5, 0.1721], ["P", 0.125, 0.125, 0.1291], ["As", 0.375, 0.375, 0.1291], ["P", 0.125, 0.625, 0.1291], ["As", 0.375, 0.875, 0.1291], ["P", 0.625, 0.125, 0.1291], ["As", 0.875, 0.375, 0.1291], ["P", 0.625, 0.625, 0.1291], ["As", 0.875, 0.875, 0.1291], ["Ga", 0.0047, 1.0, 0.085], ["Ga", 0.2468, 0.245, 0.0866], ["Ga", 0.0022, 0.4997, 0.0866], ["Ga", 0.2493, 0.75, 0.087], ["Ga", 0.5089, 0.9984, 0.086], ["Ga", 0.746, 0.2481, 0.0849], ["Ga", 0.5101, 0.4973, 0.087], ["Ga", 0.7513, 0.745, 0.0851], ["P", 0.1145, 0.3639, 0.0463], ["As", 0.3775, 0.1191, 0.0432], ["P", 0.1344, 0.8785, 0.043], ["As", 0.3828, 0.6242, 0.0466], ["P", 0.6312, 0.3769, 0.0403], ["As", 0.8766, 0.129, 0.0387], ["P", 0.6248, 0.8678, 0.0414], ["As", 0.8805, 0.6211, 0.0396], ["Ga", 0.0226, 0.2368, 0.9944], ["Ga", 0.2317, 0.02, 0.9978], ["Ga", 0.0511, 0.7193, 0.0059], ["Ga", 0.2466, 0.4896, 0.0133], ["Ga", 0.4781, 0.2744, 0.0055], ["Ga", 0.7724, 0.9691, 0.0044], ["Ga", 0.5193, 0.7239, 0.9994], ["Ga", 0.7326, 0.5164, 0.9952], ["O", 0.9526, 0.1096, 0.7216], ["O", 0.3129, 0.8272, 0.6583], ["O", 0.5279, 0.28, 0.7896], ["O", 0.378, 0.3424, 0.4499], ["Ge", 0.8998, 0.8513, 0.7797], ["Ge", 0.3329, 0.3356, 0.9324], ["Ge", 0.1518, 0.1454, 0.5059], ["O", 0.2477, 0.524, 0.6852], ["O", 0.8834, 0.2454, 0.6163], ["O", 0.9922, 0.5278, 0.8994], ["O", 0.0195, 0.5237, 0.6389], ["Ge", 0.7081, 0.6883, 0.829], ["O", 0.0038, 0.5312, 0.7144], ["Ge", 0.6836, 0.5353, 0.7475], ["O", 0.5284, 0.7935, 0.614], ["O", 0.2082, 0.7573, 0.4819], ["O", 0.1089, 0.3413, 0.8583], ["O", 0.2349, 0.5987, 0.875], ["O", 0.1348, 0.111, 0.4486], ["O", 0.4274, 0.4298, 0.9033], ["O", 0.4917, 0.1313, 0.8605], ["O", 0.2832, 0.2292, 0.8065], ["Ge", 0.9688, 0.2649, 0.7192], ["O", 0.8924, 0.8822, 0.5459], ["Mg", 0.9642, 0.2297, 0.5643], ["O", 0.0195, 0.5785, 0.4742], ["O", 0.695, 0.2086, 0.9058], ["Ge", 0.8923, 0.5814, 0.674], ["O", 0.2872, 0.2152, 0.9003], ["O", 0.5852, 0.4178, 0.5799], ["O", 0.8503, 0.9697, 0.6579], ["O", 0.4073, 0.2804, 0.6301], ["O", 0.8931, 0.7291, 0.6573], ["O", 0.6285, 0.6261, 0.9784], ["O", 0.0585, 0.8617, 0.6085], ["Ge", 0.2622, 0.2657, 0.59], ["O", 0.0688, 0.6724, 0.5482], ["O", 0.2904, 0.0628, 0.5083], ["O", 0.6212, 0.8173, 0.8406], ["O", 0.0923, 0.3075, 0.6899], ["O", 0.1877, 0.6061, 0.7757], ["O", 0.1811, 0.3905, 0.6119], ["Ge", 0.8898, 0.3957, 0.8008], ["Ge", 0.5459, 0.3418, 0.5336], ["Ge", 0.5637, 0.1403, 0.8127], ["O", 0.2019, 0.4967, 0.5366], ["O", 0.8522, 0.9384, 0.9573], ["Ge", 0.3814, 0.3395, 0.7872], ["O", 0.2929, 0.0486, 0.6997], ["Ge", 0.369, 0.1346, 0.659], ["Ge", 0.9679, 0.8634, 0.6515], ["O", 0.3964, 0.8882, 0.8772], ["O", 0.3445, 0.4621, 0.8207], ["Ge", 0.5434, 0.0392, 0.723], ["O", 0.1285, 0.9211, 0.5292], ["O", 0.5516, 0.0021, 0.9349], ["O", 0.5719, 0.0746, 0.4646], ["Ge", 0.035, 0.6107, 0.7588], ["Ge", 0.3786, 0.5378, 0.8692], ["Ge", 0.8232, 0.4288, 0.5096], ["O", 0.2471, 0.8391, 0.7428], ["Ge", 0.8302, 0.5676, 0.9055], ["Ge", 0.6131, 0.0689, 0.5161], ["O", 0.2909, 0.976, 0.9479], ["O", 0.4952, 0.639, 0.868], ["O", 0.9993, 0.8784, 0.8817], ["O", 0.9081, 0.1068, 0.8779], ["Ge", 0.9208, 0.8332, 0.926], ["O", 0.7217, 0.7937, 0.4793], ["O", 0.1407, 0.1404, 0.9792], ["Ge", 0.7927, 0.2011, 0.8637], ["Ge", 0.4589, 0.8836, 0.6503], ["O", 0.9258, 0.9294, 0.4601], ["O", 0.6927, 0.1044, 0.7163], ["O", 0.9838, 0.3007, 0.7722], ["O", 0.4747, 0.4568, 0.503], ["O", 0.7513, 0.5601, 0.8579], ["Ge", 0.663, 0.6628, 0.5012], ["O", 0.6306, 0.6319, 0.786], ["O", 0.8617, 0.3395, 0.8509], ["O", 0.5549, 0.6845, 0.5389], ["O", 0.9906, 0.1185, 0.516], ["O", 0.36, 0.3218, 0.5488], ["O", 0.1466, 0.0713, 0.8505], ["O", 0.3445, 0.3787, 0.7373], ["Mg", 0.0617, 0.5011, 0.5756], ["Ge", 0.3033, 0.4083, 0.5005], ["Ge", 0.2092, 0.2122, 0.8538], ["O", 0.6129, 0.6041, 0.4521], ["Mg", 0.6357, 0.2826, 0.7137], ["O", 0.9344, 0.395, 0.545], ["O", 0.1892, 0.4218, 0.933], ["Ge", 0.8001, 0.3411, 0.6441], ["O", 0.7879, 0.6111, 0.718], ["O", 0.5483, 0.1865, 0.5439], ["O", 0.8012, 0.9036, 0.7424], ["O", 0.7914, 0.47, 0.944], ["Ge", 0.3997, 0.4984, 0.7045], ["O", 0.9871, 0.5257, 0.804], ["O", 0.4722, 0.5064, 0.6555], ["O", 0.5303, 0.8981, 0.7004], ["O", 0.6899, 0.3419, 0.5041], ["O", 0.6449, 0.3031, 0.6522], ["Ge", 0.5069, 0.8192, 0.5606], ["O", 0.242, 0.1457, 0.6261], ["O", 0.79, 0.4976, 0.6428], ["O", 0.4391, 0.7705, 0.9532], ["O", 0.9667, 0.9774, 0.8016], ["O", 0.0712, 0.903, 0.6899], ["Ge", 0.5266, 0.3843, 0.6279], ["O", 0.038, 0.756, 0.9495], ["Ge", 0.4683, 0.7834, 0.847], ["O", 0.1419, 0.2128, 0.5582], ["O", 0.3691, 0.8859, 0.4576], ["O", 0.8295, 0.3183, 0.6995], ["O", 0.9691, 0.2893, 0.9419], ["Ge", 0.8911, 0.993, 0.5071], ["O", 0.1586, 0.6047, 0.9865], ["Ge", 0.036, 0.8237, 0.5566], ["O", 0.5699, 0.4482, 0.7255], ["O", 0.8704, 0.3881, 0.4568], ["O", 0.1871, 0.2945, 0.4849], ["Ge", 0.051, 0.379, 0.9101], ["O", 0.3676, 0.7548, 0.8078], ["O", 0.4155, 0.6352, 0.7316], ["Ge", 0.5521, 0.143, 0.911], ["O", 0.2643, 0.5352, 0.4665], ["O", 0.7692, 0.089, 0.5151], ["Ge", 0.2263, 0.9076, 0.6946], ["Ge", 0.276, 0.9018, 0.5073], ["O", 0.4797, 0.1731, 0.7024], ["O", 0.4635, 0.0315, 0.6326], ["O", 0.7556, 0.4145, 0.7752], ["Ge", 0.4187, 0.9083, 0.9308], ["O", 0.8461, 0.7541, 0.8171], ["O", 0.7202, 0.1447, 0.8192], ["Mg", 0.1581, 0.5078, 0.8292], ["Mg", 0.1419, 0.6205, 0.9267], ["Ge", 0.3089, 0.7087, 0.7613], ["O", 0.3556, 0.838, 0.5489], ["O", 0.5244, 0.0278, 0.7773], ["Ge", 0.0045, 0.0084, 0.8526], ["O", 0.8159, 0.7236, 0.9119], ["O", 0.5944, 0.94, 0.5459], ["O", 0.3518, 0.3762, 0.9858], ["O", 0.0063, 0.7612, 0.7551], ["Ge", 0.1545, 0.6101, 0.4998], ["Ge", 0.8287, 0.0229, 0.7082], ["O", 0.7792, 0.5747, 0.5212], ["O", 0.4759, 0.2374, 0.9465], ["Ge", 0.1365, 0.4385, 0.6622]]}, "definitions": "The barrier for holes is the channel's valence edge less the insulator's, and that for electrons is the insulator's conduction edge less the channel's. By our own rule, the glass's valence edge passes over one filled level for every 20 anions, which in oxides usually puts it 0.2 to 0.7 eV under the highest, and with nitrogen can put it further. Its conduction edge passes over up to as many empty levels that are spread over fewer than ten atoms.", "run_times": ["r²SCAN and HSE06 on the channel's crystal in our DFT code (8 atoms): 49 s on 16 vCPUs (AMD EPYC).", "melt, quench and vibrations of the glass with PET-MAD, 6 runs (116 atoms): 2,576 to 3,053 s each on 4 vCPUs (AMD EPYC).", "r²SCAN relaxation of the glass in our DFT code, 6 runs (116 atoms): 198 to 528 s each on 16 vCPUs (AMD EPYC, Intel Xeon).", "levels of the glass in our DFT code, once with HSE06 and twice with dielectric-dependent PBE0, 6 runs (116 atoms): 455 to 645 s each on 16 vCPUs (AMD EPYC).", "melt and quench of the insulator on the channel with PET-MAD, 10 runs (239 atoms): 1,155 to 1,737 s each on 16 vCPUs (AMD EPYC).", "r²SCAN relaxation of the stack in our DFT code, 10 runs (239 atoms): 249 to 513 s each on 16 vCPUs (AMD EPYC, Intel Xeon)."]}